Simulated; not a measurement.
{"formula": "LaTi2Fe9", "space_group": "R-3m", "property": "magnetocrystalline anisotropy and orbital moments", "method": {"name": "r²SCAN with spin–orbit coupling, in the projected form, by second variation, summed by tetrahedra, without the spins' canting", "program": "dft", "known_error": "On 20 ferromagnetic metals in our tests, given their measured structures and orders, it had the measured easy direction for 16 and the anisotropy constant within a factor of two for 10, but another order can reverse its sign. r²SCAN has no unique form for spins that can tilt. On 60 random magnets with small cells, in the DFT code but with smearing, older PAW data and coarser k-meshes, the spin–orbit part in its multicollinear form, which we trust less, differed from the projected form's by a median of 21%, and had the other sign for 6."}, "notes": ["The anisotropy field is 2K/M, the magnetic hardness is √(K/μ₀M²), and the bound on the energy product is for a coercivity as large as that field.", "The anisotropy is for 0 K, and includes the dipolar energy. We haven't tested the orbital moments against measurements.", "The remaining notes are on the crystal's structure and ground state.", "r²SCAN puts the magnetic metals Cr, Fe and Co too low in energy beside many of their compounds, so one that has been made can seem unstable, most of all where that element is among its competing phases.", "r²SCAN can give a metal moments that are too large, or that the real one lacks, and can choose the wrong order."], "caution": "Some of these results are doubtful; see the notes after them.", "values": {"anisotropy_constant_MJ_per_m3": 0.93, "anisotropy_energy_meV_per_magnetic_atom": 0.091, "easy_axis": "c", "direction_is_clear_of_the_k_point_error": true, "anisotropy_field_T": 1.9, "magnetic_hardness_parameter": 0.88, "bound_on_the_energy_product_kJ_per_m3": 299, "spin_magnetisation_T": 1.23, "orbital_moments_μB": {"spins along c": {"La": -0.007, "Ti": -0.021, "Fe1": 0.032, "Fe2": 0.005, "Fe3": 0.045}, "spins along a": {"La": -0.012, "Ti": -0.023, "Fe1": 0.041, "Fe2": 0.039, "Fe3": 0.042}}}, "structure": {"cell": {"a": 4.99, "c": 23.944}, "sites": [["La", "3a", 0, 0, 0], ["Ti", "6c", 0, 0, 0.1451], ["Fe", "3b", 0, 0, 0.5], ["Fe", "6c", 0, 0, 0.3331], ["Fe", "18h", 0.1652, 0.8348, 0.2459]], "relaxed_in": "r²SCAN", "starting_structure": "a guess, made by putting other elements into a known structure and scaling its cell"}, "ground_state": {"method": "r²SCAN", "program": "dft", "energy_above_hull_meV_per_atom": 70, "magnetic_order": "ferrimagnetic"}, "notes_on_the_results": {"notes": ["In the calculated order, spins are parallel out to 2.55 Å, and opposed in all of the Fe3–Ti pairs at 2.80 Å and in all at 2.85 Å. An element's sites are numbered as they come in the structure. The real crystal's pattern can be another.", "Spin–orbit coupling is added to the collinear state by second variation. In r²SCAN the spin moments within atomic spheres are La −0.29, Ti −1.29, Fe1 2.36, Fe2 2.71, Fe3 2.63 μB. The magnetic atoms are taken to be those of Ti, Fe1, Fe2 and Fe3.", "The easy axis is c. Spins at right angles to it, along a, cost 0.091 meV per magnetic atom more, so K = 0.93 MJ/m³, to within about 0.18 from the k-points and how they are summed.", "In meV per magnetic atom, the energy along a less that along c is made of +0.045 from spin–orbit coupling in second variation with smearing, +0.035 from removing the smearing and +0.011 from the dipolar fields between the atoms (without a sample's shape). Half the change in each element's spin–orbit energy is La +0.164, Ti −0.003, Fe −0.120. That splits what two elements cause together equally between them, and would add up to the first part if second order were exact. The shares leave out what removing the smearing adds, so they are at best a rough guide to which element causes the anisotropy.", "Orbital moments are means over a site's atoms, projected on orthogonalised (Löwdin) atomic orbitals, in second variation, and positive where parallel to the atom's spin.", "The elements' parts nearly cancel, so second variation may be far off a self-consistent result.", "The dipolar part is summed over the spin density of the run without spin–orbit coupling. It leaves out each atom's field on itself, taking an atom to be all the points that lie nearest to it. With touching spheres as the atoms, it would be +0.012 meV per magnetic atom, in place of +0.011.", "In its projected form, r²SCAN sees the spin density only along the direction that is being tested, so a tilt of the spins away from that direction has no exchange field. Symmetry lets the spins cant when they lie along some of these directions. The projected form leaves out the energy of that canting, which can exceed the whole anisotropy, and reverse its sign.", "The finest k-mesh has 6,912 points. The directions' energies are summed on it by tetrahedra, which have no smearing but converge more slowly with the k-mesh. The density, the spin and orbital moments and the elements' shares have a Gaussian smearing of 0.1 eV. The PAW data and the cutoff, of 561 eV, are the defaults of the DFT code."]}, "run_times": {"this_property": ["r²SCAN single point (12 atoms, 256 k-points, spin-polarised): 25 s on 4 vCPUs (Intel Xeon).", "NumPy and SciPy, dipolar sum over the spin density: 6 s on 4 vCPUs (Intel Xeon).", "r²SCAN single point with force-theorem magnetic anisotropy, continued from the converged state, 2 runs (12 atoms, 256 k-points, spin-polarised): 4.3 min (2,048-point k-mesh for the non-self-consistent bands) and 12 min (6,912-point k-mesh for the non-self-consistent bands) on 4 vCPUs (Intel Xeon).", "Together these used 67 vCPU-minutes."]}}